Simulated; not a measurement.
{"formula": "Ca2W3O8", "space_group": "Cm", "property": "quasiparticle band gap", "method": {"name": "G₀W₀ from r²SCAN, without phonons or spin–orbit coupling, but for the values that name the coupling", "program": "dft", "known_error": "In our tests on 47 oxides of early transition metals, G₀W₀ from r²SCAN was nearly always too wide: by 0.3 eV on average against ten band gaps, and by 1.2 against 37 edges of absorption. With Ti, V or Cr that is probably partly because our basis is incomplete."}, "notes": ["For the gap with spin–orbit coupling, each band edge is moved as the coupling moves it in r²SCAN.", "Excitons absorb light below this gap: by some tens of meV in a covalent semiconductor, by up to several tenths of an eV in an oxide, and by 1 to 4 eV where molecular ions or separate groups, such as NO₂⁻ or VO₄³⁻, hold them.", "The DFT code gives the quasiparticle levels, and our own scripts extrapolate them in plane waves and k-points and interpolate them onto a denser mesh of k-points.", "Coordinates of k are in the reciprocal axes of the conventional cell.", "The remaining notes are on the crystal's structure and ground state.", "A U works against bonds between atoms of Mo or W, and favours moments in their place. There are such bonds in this crystal, whose energy above the hull may therefore be much too high, unless the competing phases have them too."], "caution": "The crystal's structure or ground state is in some doubt; see the notes after the results.", "values": {"band_gap_eV": 2.16, "gap_type": "indirect", "valence_top_at": "zone-boundary point k = (1, 0, 0)", "conduction_bottom_at": "near k = (0.05, 0.48, −0.27)", "least_direct_gap_eV": 2.44, "least_direct_gap_at": "near k = (0, 0.5, 0.43)", "numerical_error_eV": 0.05, "quasiparticle_weight_at_valence_top": 0.76, "quasiparticle_weight_at_conduction_bottom": 0.75, "gap_between_the_same_states_in_r²SCAN_eV": 1.2, "gap_between_the_same_states_with_bare_exchange_eV": 7.9, "band_gap_with_spin_orbit_eV": 2.1, "valence_top_with_spin_orbit_at": "near k = (0.79, 0, 0.12)", "conduction_bottom_with_spin_orbit_at": "near k = (0, 0.5, 0.43)", "least_direct_gap_with_spin_orbit_eV": 2.37}, "structure": {"cell": {"a": 11.528, "b": 5.834, "c": 5.065, "beta": 105.64}, "sites": [["Ca", "2a", 0, 0, 0], ["Ca", "2a", 0.4416, 0, 0.3269], ["W", "2a", 0.714, 0, 0.0996], ["W", "4b", 0.2142, 0.2694, 0.6687], ["O", "2a", 0.1162, 0, 0.7185], ["O", "2a", 0.3082, 0, 0.5777], ["O", "2a", 0.5797, 0, 0.7378], ["O", "2a", 0.8195, 0, 0.5308], ["O", "4b", 0.117, 0.2771, 0.2647], ["O", "4b", 0.3333, 0.2698, 0.0352]], "relaxed_in": "r²SCAN+U (U = 3 eV on W)", "starting_structure": "a calculated one from the Open Quantum Materials Database"}, "ground_state": {"method": "r²SCAN+U", "program": "dft", "energy_above_hull_meV_per_atom": 170, "band_gap_eV": 1.77, "band_gap_with_spin_orbit_eV": 1.74, "magnetic_order": "none"}, "notes_on_the_results": {"notes": ["G₀W₀ starts from r²SCAN without the U, whose gap on this structure is 1.19 eV.", "In r²SCAN+U the valence-band top is at a point near k = (0.5, 0, 0.12), where G₀W₀'s band is too near its own top to tell which is higher.", "On 48 k-points, with the screening and the empty bands cut off at 100 eV, G₀W₀'s gap is an unconverged 2.12 eV. Extrapolating the mesh, from 16 and 48 points, changes that by −0.01 eV. Extrapolating the basis, by runs with harder PAW files and cutoffs of up to 260 eV on a coarser mesh, and by a remainder that is fitted to higher cutoffs in small cells, changes it by +0.05 eV. An edge lies between the mesh's points, where the correction is interpolated. The numerical error is about ±0.05 eV, mostly from the basis.", "The remaining notes are on the crystal's structure and ground state.", "The lowest calculated mixture of competing phases rests on the fitted energy of W, with which that metal's compounds are usually off by 0.1 eV for each of its atoms, and seldom by over 0.3. Alloys and other metal-rich compounds of W are left out in r²SCAN+U, and one of them might lower the mixture."]}, "run_times": {"this_property": ["G₀W₀@r²SCAN quasiparticle energies with their ground state, 4 runs (13 atoms): from 8 s (4 k-points, 427 bands, 100 eV screening cutoff) to 24 s (4 k-points, 865 bands, 165 eV screening cutoff) on 4 vCPUs (AMD EPYC), summing to 66 s.", "G₀W₀@r²SCAN quasiparticle energies with their ground state, 2 runs (13 atoms): 19 s (4 k-points, 1,637 bands, 260 eV screening cutoff) and 20 s (48 k-points, 427 bands, 100 eV screening cutoff) on 16 vCPUs (AMD EPYC).", "r²SCAN+U single point with band energies (13 atoms, 256 k-points, bands at 15 k-points): 17 s on 16 vCPUs (AMD EPYC).", "r²SCAN+U single point with band energies (13 atoms, 256 k-points, bands at 4 k-points): 27 s on 4 vCPUs (AMD EPYC).", "r²SCAN single point, 2 runs (13 atoms): 11 s (60 k-points) and 22 s (256 k-points) on 4 vCPUs (AMD EPYC).", "r²SCAN single point with band energies (13 atoms, 60 k-points, bands at 118 k-points): 13 s on 16 vCPUs (AMD EPYC).", "r²SCAN single point with band energies (13 atoms, 60 k-points, bands at 84 k-points): 24 s on 4 vCPUs (AMD EPYC).", "r²SCAN+SOC single point with band energies (13 atoms, 60 k-points, with a search for the band edges over many further k-points): 22 s on 16 vCPUs (AMD EPYC).", "r²SCAN single point with band energies (13 atoms, 60 k-points, bands at 4 k-points): 11 s on 4 vCPUs (AMD EPYC).", "Together these used 35 vCPU-minutes."]}}